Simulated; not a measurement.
{"formula": "C8H10N8O4Zn2", "space_group": "C2/c", "property": "orbital make-up of the electronic states", "method": {"name": "r²SCAN+rVV10, with Löwdin's projections of the states", "program": "our DFT code", "known_error": "In our tests on 61 crystals, our DFT code and VASP agreed within 0.05 eV on a centre and 1 point on a share nine times in ten, but another choice of orbitals often changes a share by 10 to 60% of itself, and typically moves a centre by 0.1 eV, or by 0.3 for an early metal's d and 0.7 for a metal's p."}, "notes": ["Our DFT code projects the states on free atoms' orbitals, made orthogonal by Löwdin's method, and our own script averages over energy, so counts and shares are approximate.", "A shell's centre is the mean energy of the middle 80% of its filled states, over all its element's atoms, and its marks are the means around their 10% and 90% points. Its count includes its share of the bonds, so a formally empty shell has one too.", "In our tests against measurement (in arXiv:1505.05245 and arXiv:2007.11150), r²SCAN put the d states of Zn and Cd 1.6 to 3.2 eV too high.", "Energies are from the valence-band top, and states are counted down to −12 eV, or −17 for Zn 3d. A shell may have gaps between its marks, so its centre is a mean and needn't be a level. Weight in a distant band can pull a mark far out, and the centre too.", "The shares of the highest filled and the lowest empty state are means over any states that are degenerate with them. Those within 0.3 eV can differ, since a flatter band nearby can outweigh that state.", "The rest of the states lies in shells that aren't named, such as most elements' outer s, or in no orbital, as between the atoms. Most metals' empty p shells aren't projected on, so their neighbours' counts and shares take in part of that weight.", "The remaining notes are on the crystal's structure and ground state.", "The gap in r²SCAN+rVV10 is typically 20 to 30% too narrow, by our tests."], "caution": "Some of these results are doubtful; see the notes after them.", "structure": {"cell": {"a": 22.192, "b": 8.283, "c": 9.195, "beta": 111.67}, "sites": [["Zn", "8f", 0.1732, 0.2358, 0.0318], ["C", "8f", 0.007, 0.4166, 0.5365], ["C", "8f", 0.0525, 0.3243, 0.9703], ["C", "8f", 0.1509, 0.0341, 0.7409], ["C", "8f", 0.2496, 0.0019, 0.7657], ["O", "8f", 0.0469, 0.1819, 0.9214], ["O", "8f", 0.1075, 0.3948, 0.0275], ["N", "8f", 0.0869, 0.013, 0.696], ["N", "8f", 0.1861, 0.1413, 0.848], ["N", "8f", 0.1895, 0.055, 0.186], ["N", "8f", 0.2498, 0.3828, 0.1361], ["H", "8f", 0.033, 0.3421, 0.4808], ["H", "8f", 0.0395, 0.4237, 0.6594], ["H", "8f", 0.0611, 0.0879, 0.7379], ["H", "8f", 0.064, 0.0442, 0.0926], ["H", "8f", 0.207, 0.458, 0.7481]], "relaxed_in": "r²SCAN+rVV10", "starting_structure": "a measured one from the Crystallography Open Database"}, "values": {"filled_shells": {"Zn 3d": {"electrons_per_atom": 9.9, "centre_eV": -5.19, "lower_mark_eV": -6.3, "upper_mark_eV": -3.1}, "C 2p": {"electrons_per_atom": 2.2, "centre_eV": -5.65, "lower_mark_eV": -9.4, "upper_mark_eV": -2.4}, "O 2p": {"electrons_per_atom": 4.7, "centre_eV": -3.53, "lower_mark_eV": -7.5, "upper_mark_eV": -1.0}, "N 2p": {"electrons_per_atom": 3.8, "centre_eV": -5.04, "lower_mark_eV": -10.1, "upper_mark_eV": -0.8}, "H 1s": {"electrons_per_atom": 0.6, "centre_eV": -6.42, "lower_mark_eV": -9.8, "upper_mark_eV": -3.3}}, "shares_within_0.3_eV_of_the_valence_band_top_percent": {"N 2p": 83, "C 2p": 12, "O 2p": 2, "Zn 3d": 1, "the rest": 2}, "shares_within_0.3_eV_of_the_conduction_band_bottom_percent": {"C 2p": 41, "N 2p": 37, "H 1s": 4, "O 2p": 2, "the rest": 16}, "shares_of_the_highest_filled_state_percent": {"N 2p": 85, "C 2p": 11, "O 2p": 1, "Zn 3d": 1, "the rest": 2}, "shares_of_the_lowest_empty_state_percent": {"C 2p": 31, "N 2p": 28, "H 1s": 11, "O 2p": 1, "the rest": 29}}, "ground_state": {"method": "r²SCAN+rVV10", "program": "our DFT code", "energy_above_hull_meV_per_atom": 129, "magnetic_order": "none"}, "notes_on_the_results": {"notes": ["What a shell has below the lowest energy that is counted, as in the 2s bands of N, O and F, is left out, so its count can be short. That limit may run through a band here, so the marks and centres of N 2p may depend on it."]}, "run_times": {"this_property": ["Our DFT code, r²SCAN+rVV10 single point with density of states (64 atoms, 48 k-points, 448-point k-mesh for the density of states): 3.1 min on 16 vCPUs (AMD EPYC)."]}}